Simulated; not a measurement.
{"formula": "BaUHfS6", "space_group": "P-31c", "property": "band gap", "method": {"name": "HSE06, without phonons or spin–orbit coupling, but for the values that name the coupling", "program": "dft", "known_error": "In our three tests on gaps that end in an empty f level, HSE06 without spin–orbit coupling lay 0 to 1.1 eV above the measured optical gap."}, "notes": ["HSE06's band edges were sought on its k-mesh, at points where the ground state's bands lie at or near their edges, and where its own levels pointed to a narrower gap. So a place that symmetry doesn't fix is usually taken from those bands, and is only rough.", "The change that spin–orbit coupling makes to the gap is from HSE06 made self-consistent with it.", "Coordinates of k are in the reciprocal axes of the conventional cell."], "values": {"band_gap_eV": 2.21, "gap_type": "indirect", "valence_top_at": "Γ", "conduction_bottom_at": "M", "least_direct_gap_eV": 2.3, "least_direct_gap_at": "near k = (0.67, −0.33, 0.2)", "band_gap_with_spin_orbit_eV": 1.98, "gap_type_with_spin_orbit": "direct, or nearly so", "least_direct_gap_with_spin_orbit_eV": 1.98}, "structure": {"cell": {"a": 6.631, "c": 13.194}, "sites": [["Ba", "2b", 0, 0, 0], ["U", "2c", "1/3", "2/3", 0.25], ["Hf", "2d", "2/3", "1/3", 0.25], ["S", "12i", 0.002, 0.3878, 0.6373]], "relaxed_in": "r²SCAN+rVV10", "starting_structure": "a calculated one from the Alexandria database"}, "ground_state": {"method": "r²SCAN+rVV10", "program": "dft", "energy_above_hull_meV_per_atom": 96, "band_gap_eV": 1.23, "band_gap_with_spin_orbit_eV": 1.03, "magnetic_order": "none"}, "run_times": {"this_property": ["HSE06 single point with band energies, 2 runs (18 atoms): 73 s (12 k-points, bands at 1 k-point) and 1.9 min (32 k-points, bands at 2 k-points) on 16 vCPUs.", "HSE06+SOC single point with band energies (18 atoms, 12 k-points, bands at 1 k-point): 6.5 min on 32 vCPUs (Intel Xeon).", "Together these used 4.3 vCPU-hours."]}}